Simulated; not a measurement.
{"material": "amorphous In₀.₆Si₀.₄O₁.₇ on 4H-SiC", "family": "amorphous insulators on GaN and silicon carbide", "design": {"channel": "4H-SiC", "host": "In", "guest": "Si", "share": 0.4, "nitrogen": 0}, "what": "one periodic stack of amorphous In₀.₆Si₀.₄O₁.₇ and 4H-SiC(0001), with two interfaces", "formula": "In24C120H24O80Si136", "method": "Quenched from the melt with the learned potential PET-MAD, and partly relaxed in r²SCAN with the channel's inner planes held. The barriers use this stack's line-up, HSE06 edges for the channel, and dielectric-dependent PBE0 edges for the vibrating glass. The channel is two mirrored halves, whose backs are capped with hydrogen and face each other across a gap.", "check_against_measurements": {"summary": "Barriers for holes were compared with 18 photoemission values from three groups, mostly of simple oxides on GaN. A change of insulator within one group's values was 0.63 eV off, against 1.03 eV for predicting no change, but among the metal oxides alone it was hardly better than predicting no change. Barriers for electrons failed the same check (1.6 eV off, no better than no change), and oxynitrides, the interface's own dipole and the other properties are unchecked.", "properties": {"barrier for holes": {"bar": "missed, with an error in a change of 0.63 eV, where 0.5 was allowed and predicting no change gives 1.03", "least_change_taken_as_resolved": "0.65 eV"}}, "failed": {"barrier for electrons": "an error in a change of 1.63 eV, against a bar of 0.50 and 1.60 for predicting no change"}}, "known_limit": "Against 12 measured cases on GaN and SiC, ten of this method's conduction edges were within about 0.8 eV, as often high as low. MgO's was about 3 eV too low, and that of an oxide of Al and Ti 1.5 eV too high. So a change in the barrier for electrons between insulators was no better than predicting none.", "caveats": ["By our own rule, a cell is partly crystallised if its cations' strongest Bragg peak is over half a perfect crystal's. Glassy ones have 0.15 to 0.4 of it, and some lie between.", "The hybrid's gaps of these glasses can miss those of real films by about 2 eV either way. Silica's is 9.9 eV against a measured 8.9 (Afanas'ev and Stesmans, 2000), and MgO's barriers on GaN are 2.3 eV for holes and 0.1 for electrons, against a measured 1.2 and 2.8 (Supardan and colleagues, 2019)."], "quench_ps": 13.8, "partly_crystallised": false, "strongest_bragg_peak_of_the_cations": 0.185, "barriers_ev": {"electrons": -1.594, "holes": 3.039}, "r2scan_gap_at_one_k_point_ev": 0.374, "largest_force_left_ev_angstrom": 0.3, "structure_from_learned_potential": {"lattice_angstrom": [[9.228, 5.328, 0.0], [-9.228, 5.328, 0.0], [0.0, 0.0, 46.519]], "sites_fractional": [["Si", 0.0058, 0.5032, 0.5913], ["Si", 0.167, 0.8322, 0.5864], ["Si", 0.9971, 0.9956, 0.5896], ["Si", 0.1663, 0.3343, 0.5898], ["Si", 0.334, 0.6663, 0.5895], ["Si", 0.3327, 0.1618, 0.588], ["Si", 0.4993, 0.5004, 0.5887], ["Si", 0.6692, 0.8326, 0.5887], ["Si", 0.5008, 0.9983, 0.5877], ["Si", 0.6649, 0.3287, 0.5907], ["Si", 0.832, 0.6654, 0.5886], ["Si", 0.8348, 0.1656, 0.5895], ["C", 0.1671, 0.6657, 0.5751], ["C", 0.3349, 0.9992, 0.5737], ["C", 0.1655, 0.1636, 0.5768], ["C", 0.3338, 0.4995, 0.5751], ["C", 0.5025, 0.8331, 0.5758], ["C", 0.5001, 0.3315, 0.5764], ["C", 0.666, 0.6647, 0.5748], ["C", 0.8347, 0.0, 0.5751], ["C", 0.6672, 0.1662, 0.5759], ["C", 0.8333, 0.4971, 0.5777], ["C", 0.9991, 0.8314, 0.5748], ["C", 0.9997, 0.3347, 0.5761], ["Si", 0.1663, 0.6656, 0.5349], ["Si", 0.3337, 0.0, 0.534], ["Si", 0.166, 0.166, 0.5355], ["Si", 0.3333, 0.5001, 0.5351], ["Si", 0.5005, 0.8331, 0.5351], ["Si", 0.5001, 0.333, 0.5353], ["Si", 0.6663, 0.6664, 0.5348], ["Si", 0.8337, 0.0002, 0.535], ["Si", 0.6669, 0.1669, 0.5352], ["Si", 0.8334, 0.4991, 0.5359], ["Si", 0.9994, 0.8331, 0.5347], ["Si", 0.0001, 0.3342, 0.5356], ["C", 0.1667, 0.5, 0.5216], ["C", 0.3333, 0.8333, 0.5216], ["C", 0.1667, 1.0, 0.5216], ["C", 0.3333, 0.3333, 0.5216], ["C", 0.5, 0.6667, 0.5216], ["C", 0.5, 0.1667, 0.5216], ["C", 0.6667, 0.5, 0.5216], ["C", 0.8333, 0.8333, 0.5216], ["C", 0.6667, 1.0, 0.5216], ["C", 0.8333, 0.3333, 0.5216], ["C", 0.0, 0.6667, 0.5216], ["C", 0.0, 0.1667, 0.5216], ["Si", 0.1667, 0.5, 0.4808], ["Si", 0.3333, 0.8333, 0.4808], ["Si", 0.1667, 1.0, 0.4808], ["Si", 0.3333, 0.3333, 0.4808], ["Si", 0.5, 0.6667, 0.4808], ["Si", 0.5, 0.1667, 0.4808], ["Si", 0.6667, 0.5, 0.4808], ["Si", 0.8333, 0.8333, 0.4808], ["Si", 0.6667, 1.0, 0.4808], ["Si", 0.8333, 0.3333, 0.4808], ["Si", 0.0, 0.6667, 0.4808], ["Si", 0.0, 0.1667, 0.4808], ["C", 0.1667, 0.6667, 0.4673], ["C", 0.3333, 0.0, 0.4673], ["C", 0.1667, 0.1667, 0.4673], ["C", 0.3333, 0.5, 0.4673], ["C", 0.5, 0.8333, 0.4673], ["C", 0.5, 0.3333, 0.4673], ["C", 0.6667, 0.6667, 0.4673], ["C", 0.8333, 0.0, 0.4673], ["C", 0.6667, 0.1667, 0.4673], ["C", 0.8333, 0.5, 0.4673], ["C", 0.0, 0.8333, 0.4673], ["C", 0.0, 0.3333, 0.4673], ["Si", 0.1667, 0.6667, 0.4267], ["Si", 0.3333, 0.0, 0.4267], ["Si", 0.1667, 0.1667, 0.4267], ["Si", 0.3333, 0.5, 0.4267], ["Si", 0.5, 0.8333, 0.4267], ["Si", 0.5, 0.3333, 0.4267], ["Si", 0.6667, 0.6667, 0.4267], ["Si", 0.8333, 0.0, 0.4267], ["Si", 0.6667, 0.1667, 0.4267], ["Si", 0.8333, 0.5, 0.4267], ["Si", 0.0, 0.8333, 0.4267], ["Si", 0.0, 0.3333, 0.4267], ["C", 1.0, 0.5, 0.4133], ["C", 0.1667, 0.8333, 0.4133], ["C", 0.0, 0.0, 0.4133], ["C", 0.1667, 0.3333, 0.4133], ["C", 0.3333, 0.6667, 0.4133], ["C", 0.3333, 0.1667, 0.4133], ["C", 0.5, 0.5, 0.4133], ["C", 0.6667, 0.8333, 0.4133], ["C", 0.5, 1.0, 0.4133], ["C", 0.6667, 0.3333, 0.4133], ["C", 0.8333, 0.6667, 0.4133], ["C", 0.8333, 0.1667, 0.4133], ["Si", 1.0, 0.5, 0.3726], ["Si", 0.1667, 0.8333, 0.3726], ["Si", 0.0, 0.0, 0.3726], ["Si", 0.1667, 0.3333, 0.3726], ["Si", 0.3333, 0.6667, 0.3726], ["Si", 0.3333, 0.1667, 0.3726], ["Si", 0.5, 0.5, 0.3726], ["Si", 0.6667, 0.8333, 0.3726], ["Si", 0.5, 1.0, 0.3726], ["Si", 0.6667, 0.3333, 0.3726], ["Si", 0.8333, 0.6667, 0.3726], ["Si", 0.8333, 0.1667, 0.3726], ["C", 0.1667, 0.6667, 0.359], ["C", 0.3333, 0.0, 0.359], ["C", 0.1667, 0.1667, 0.359], ["C", 0.3333, 0.5, 0.359], ["C", 0.5, 0.8333, 0.359], ["C", 0.5, 0.3333, 0.359], ["C", 0.6667, 0.6667, 0.359], ["C", 0.8333, 0.0, 0.359], ["C", 0.6667, 0.1667, 0.359], ["C", 0.8333, 0.5, 0.359], ["C", 0.0, 0.8333, 0.359], ["C", 0.0, 0.3333, 0.359], ["H", 0.1667, 0.6667, 0.336], ["H", 0.3333, 0.0, 0.336], ["H", 0.1667, 0.1667, 0.336], ["H", 0.3333, 0.5, 0.336], ["H", 0.5, 0.8333, 0.336], ["H", 0.5, 0.3333, 0.336], ["H", 0.6667, 0.6667, 0.336], ["H", 0.8333, 0.0, 0.336], ["H", 0.6667, 0.1667, 0.336], ["H", 0.8333, 0.5, 0.336], ["H", 0.0, 0.8333, 0.336], ["H", 0.0, 0.3333, 0.336], ["Si", 0.9989, 0.5043, 0.0001], ["Si", 0.1619, 0.8349, 1.0], ["Si", 0.9998, 0.0026, 0.9998], ["Si", 0.1631, 0.3362, 0.998], ["Si", 0.3326, 0.6713, 0.9987], ["Si", 0.3322, 0.1725, 0.0001], ["Si", 0.4979, 0.5045, 0.9975], ["Si", 0.6644, 0.8376, 0.0019], ["Si", 0.4985, 0.0051, 0.9995], ["Si", 0.667, 0.338, 0.999], ["Si", 0.8285, 0.6693, 0.9995], ["Si", 0.83, 0.1697, 0.9997], ["C", 0.1666, 0.6699, 0.0133], ["C", 0.3308, 0.0032, 0.013], ["C", 0.165, 0.1707, 0.013], ["C", 0.3304, 0.5026, 0.012], ["C", 0.4968, 0.8372, 0.0137], ["C", 0.4996, 0.3386, 0.0127], ["C", 0.6624, 0.6687, 0.0135], ["C", 0.8336, 0.0041, 0.0135], ["C", 0.6648, 0.1694, 0.0134], ["C", 0.8325, 0.5037, 0.0134], ["C", 0.9973, 0.8359, 0.0136], ["C", 0.998, 0.336, 0.0129], ["Si", 0.1669, 0.6671, 0.0538], ["Si", 0.333, 0.0006, 0.0538], ["Si", 0.1665, 0.1676, 0.0538], ["Si", 0.3328, 0.5004, 0.0532], ["Si", 0.4989, 0.8338, 0.0541], ["Si", 0.5002, 0.3348, 0.0535], ["Si", 0.6656, 0.6662, 0.0539], ["Si", 0.8337, 0.0008, 0.0541], ["Si", 0.6663, 0.1671, 0.0538], ["Si", 0.8331, 0.5005, 0.0538], ["Si", 0.9995, 0.8337, 0.0539], ["Si", 0.9998, 0.3338, 0.0537], ["C", 0.1667, 0.5, 0.0675], ["C", 0.3333, 0.8333, 0.0675], ["C", 0.1667, 1.0, 0.0675], ["C", 0.3333, 0.3333, 0.0675], ["C", 0.5, 0.6667, 0.0675], ["C", 0.5, 0.1667, 0.0675], ["C", 0.6667, 0.5, 0.0675], ["C", 0.8333, 0.8333, 0.0675], ["C", 0.6667, 1.0, 0.0675], ["C", 0.8333, 0.3333, 0.0675], ["C", 0.0, 0.6667, 0.0675], ["C", 0.0, 0.1667, 0.0675], ["Si", 0.1667, 0.5, 0.1083], ["Si", 0.3333, 0.8333, 0.1083], ["Si", 0.1667, 1.0, 0.1083], ["Si", 0.3333, 0.3333, 0.1083], ["Si", 0.5, 0.6667, 0.1083], ["Si", 0.5, 0.1667, 0.1083], ["Si", 0.6667, 0.5, 0.1083], ["Si", 0.8333, 0.8333, 0.1083], ["Si", 0.6667, 1.0, 0.1083], ["Si", 0.8333, 0.3333, 0.1083], ["Si", 0.0, 0.6667, 0.1083], ["Si", 0.0, 0.1667, 0.1083], ["C", 0.1667, 0.6667, 0.1218], ["C", 0.3333, 0.0, 0.1218], ["C", 0.1667, 0.1667, 0.1218], ["C", 0.3333, 0.5, 0.1218], ["C", 0.5, 0.8333, 0.1218], ["C", 0.5, 0.3333, 0.1218], ["C", 0.6667, 0.6667, 0.1218], ["C", 0.8333, 0.0, 0.1218], ["C", 0.6667, 0.1667, 0.1218], ["C", 0.8333, 0.5, 0.1218], ["C", 0.0, 0.8333, 0.1218], ["C", 0.0, 0.3333, 0.1218], ["Si", 0.1667, 0.6667, 0.1624], ["Si", 0.3333, 0.0, 0.1624], ["Si", 0.1667, 0.1667, 0.1624], ["Si", 0.3333, 0.5, 0.1624], ["Si", 0.5, 0.8333, 0.1624], ["Si", 0.5, 0.3333, 0.1624], ["Si", 0.6667, 0.6667, 0.1624], ["Si", 0.8333, 0.0, 0.1624], ["Si", 0.6667, 0.1667, 0.1624], ["Si", 0.8333, 0.5, 0.1624], ["Si", 0.0, 0.8333, 0.1624], ["Si", 0.0, 0.3333, 0.1624], ["C", 1.0, 0.5, 0.1758], ["C", 0.1667, 0.8333, 0.1758], ["C", 0.0, 0.0, 0.1758], ["C", 0.1667, 0.3333, 0.1758], ["C", 0.3333, 0.6667, 0.1758], ["C", 0.3333, 0.1667, 0.1758], ["C", 0.5, 0.5, 0.1758], ["C", 0.6667, 0.8333, 0.1758], ["C", 0.5, 1.0, 0.1758], ["C", 0.6667, 0.3333, 0.1758], ["C", 0.8333, 0.6667, 0.1758], ["C", 0.8333, 0.1667, 0.1758], ["Si", 1.0, 0.5, 0.2165], ["Si", 0.1667, 0.8333, 0.2165], ["Si", 0.0, 0.0, 0.2165], ["Si", 0.1667, 0.3333, 0.2165], ["Si", 0.3333, 0.6667, 0.2165], ["Si", 0.3333, 0.1667, 0.2165], ["Si", 0.5, 0.5, 0.2165], ["Si", 0.6667, 0.8333, 0.2165], ["Si", 0.5, 1.0, 0.2165], ["Si", 0.6667, 0.3333, 0.2165], ["Si", 0.8333, 0.6667, 0.2165], ["Si", 0.8333, 0.1667, 0.2165], ["C", 0.1667, 0.6667, 0.2301], ["C", 0.3333, 0.0, 0.2301], ["C", 0.1667, 0.1667, 0.2301], ["C", 0.3333, 0.5, 0.2301], ["C", 0.5, 0.8333, 0.2301], ["C", 0.5, 0.3333, 0.2301], ["C", 0.6667, 0.6667, 0.2301], ["C", 0.8333, 0.0, 0.2301], ["C", 0.6667, 0.1667, 0.2301], ["C", 0.8333, 0.5, 0.2301], ["C", 0.0, 0.8333, 0.2301], ["C", 0.0, 0.3333, 0.2301], ["H", 0.1667, 0.6667, 0.2531], ["H", 0.3333, 0.0, 0.2531], ["H", 0.1667, 0.1667, 0.2531], ["H", 0.3333, 0.5, 0.2531], ["H", 0.5, 0.8333, 0.2531], ["H", 0.5, 0.3333, 0.2531], ["H", 0.6667, 0.6667, 0.2531], ["H", 0.8333, 0.0, 0.2531], ["H", 0.6667, 0.1667, 0.2531], ["H", 0.8333, 0.5, 0.2531], ["H", 0.0, 0.8333, 0.2531], ["H", 0.0, 0.3333, 0.2531], ["In", 0.2607, 0.8666, 0.7612], ["Si", 0.3506, 0.3892, 0.8269], ["O", 0.7511, 0.4511, 0.8603], ["O", 0.0802, 0.2741, 0.7091], ["O", 0.4986, 0.4977, 0.6241], ["O", 0.0026, 0.0083, 0.9641], ["O", 0.4935, 0.5108, 0.9624], ["O", 0.7336, 0.6259, 0.7855], ["O", 0.1501, 0.329, 0.9625], ["O", 0.6001, 0.7353, 0.7325], ["O", 0.3312, 0.1809, 0.9647], ["In", 0.517, 0.6847, 0.9394], ["O", 0.8111, 0.7912, 0.863], ["Si", 0.519, 0.325, 0.7221], ["O", 0.1017, 0.9458, 0.6989], ["O", 0.6615, 0.8487, 0.9669], ["Si", 0.9462, 0.9384, 0.8458], ["O", 0.8287, 0.155, 0.6239], ["O", 0.2522, 0.8108, 0.7157], ["O", 0.1132, 0.4341, 0.8992], ["O", 0.9689, 0.1634, 0.9157], ["O", 0.233, 0.2099, 0.8946], ["In", 0.6454, 0.7256, 0.8273], ["O", 0.8103, 0.4651, 0.7513], ["O", 0.3009, 0.6629, 0.8697], ["Si", 0.4394, 0.8262, 0.8745], ["O", 0.1497, 0.6917, 0.9127], ["In", 0.7887, 0.2473, 0.7926], ["Si", 0.6452, 0.1079, 0.7227], ["O", 0.5554, 0.8374, 0.8502], ["Si", 0.9807, 0.5202, 0.7541], ["Si", 0.3307, 0.9824, 0.6353], ["In", 0.1351, 0.5355, 0.8156], ["O", 0.8309, 0.6827, 0.6235], ["O", 0.4748, 0.6662, 0.6766], ["Si", 0.8912, 0.4868, 0.8425], ["O", 0.8661, 0.8802, 0.8137], ["O", 0.3458, 0.3735, 0.7905], ["In", 0.4198, 0.7578, 0.7087], ["Si", 0.1484, 0.5911, 0.8872], ["O", 0.3498, 0.2249, 0.7269], ["O", 0.4937, 0.0109, 0.964], ["O", 0.9442, 0.0828, 0.8525], ["O", 0.8215, 0.6726, 0.9652], ["O", 0.4184, 0.0364, 0.7859], ["O", 0.3202, 0.9663, 0.6694], ["In", 0.9628, 0.7742, 0.7933], ["O", 0.2982, 0.5399, 0.7281], ["O", 0.9743, 0.9671, 0.6247], ["O", 0.3341, 0.669, 0.6236], ["O", 0.5735, 0.2803, 0.8993], ["Si", 0.7965, 0.7446, 0.8976], ["O", 0.1644, 0.3384, 0.6238], ["In", 0.1696, 0.169, 0.9372], ["O", 0.1857, 0.8526, 0.6213], ["Si", 0.1768, 0.8549, 0.6898], ["Si", 0.6955, 0.4685, 0.774], ["O", 0.4814, 0.9976, 0.6233], ["O", 0.5872, 0.4346, 0.6936], ["O", 0.3258, 0.2271, 0.8354], ["Si", 0.0258, 0.5439, 0.6616], ["O", 0.8182, 0.8073, 0.6718], ["O", 0.8593, 0.4542, 0.9132], ["O", 0.0213, 0.523, 0.6264], ["In", 0.7588, 0.2234, 0.6565], ["O", 0.1516, 0.8253, 0.9649], ["O", 0.9395, 0.5942, 0.8151], ["O", 0.6735, 0.0829, 0.6897], ["O", 0.7034, 0.8095, 0.913], ["O", 0.3432, 0.6861, 0.9629], ["O", 0.2756, 0.7378, 0.7982], ["O", 0.0311, 0.4913, 0.7236], ["O", 0.0034, 0.5097, 0.9648], ["O", 0.6467, 0.3321, 0.7945], ["O", 0.1546, 0.5121, 0.677], ["O", 0.6903, 0.829, 0.6234], ["In", 0.8248, 0.9905, 0.9403], ["O", 0.5159, 0.9439, 0.7347], ["In", 0.9721, 0.3454, 0.9368], ["O", 0.5665, 0.4412, 0.7493], ["O", 0.8275, 0.167, 0.9642], ["In", 0.9672, 0.6619, 0.9386], ["In", 0.6634, 0.9172, 0.7638], ["O", 0.0423, 0.5748, 0.8608], ["In", 0.3078, 0.147, 0.7937], ["O", 0.7693, 0.1402, 0.7469], ["In", 0.4525, 0.5554, 0.7621], ["In", 0.0875, 0.2577, 0.8744], ["In", 0.3215, 0.8514, 0.9379], ["In", 0.1822, 0.1634, 0.6982], ["O", 0.9036, 0.3485, 0.8312], ["O", 0.8709, 0.4243, 0.6731], ["O", 0.0987, 0.9413, 0.8469], ["Si", 0.7179, 0.432, 0.8951], ["O", 0.6693, 0.3367, 0.9644], ["O", 0.3173, 0.318, 0.669], ["O", 0.1352, 0.964, 0.7757], ["O", 0.6785, 0.0292, 0.8014], ["O", 0.6521, 0.3138, 0.6269], ["Si", 0.1405, 0.443, 0.7111], ["In", 0.283, 0.0619, 0.8743], ["In", 0.3179, 0.503, 0.6491], ["O", 0.3238, 0.0256, 0.9163], ["O", 0.0081, 0.424, 0.7779], ["In", 0.6492, 0.6601, 0.6948], ["O", 0.4718, 0.8344, 0.9088], ["O", 0.498, 0.5205, 0.8379], ["Si", 0.8289, 0.8239, 0.6379], ["O", 0.2046, 0.3985, 0.8359], ["O", 0.3963, 0.9445, 0.86], ["O", 0.3409, 0.1381, 0.6242], ["O", 0.0488, 0.6908, 0.7603], ["O", 0.535, 0.7342, 0.7893], ["In", 0.4629, 0.9157, 0.817], ["O", 0.0733, 0.7079, 0.6716], ["In", 0.4996, 0.341, 0.6507], ["O", 0.5944, 0.2273, 0.7233], ["O", 0.6944, 0.5708, 0.9016], ["O", 0.9555, 0.8105, 0.91], ["In", 0.504, 0.1921, 0.9391]]}, "structure_after_r2scan": {"lattice_angstrom": [[9.228, 5.328, 0.0], [-9.228, 5.328, 0.0], [0.0, 0.0, 46.519]], "sites_fractional": [["Si", 0.006, 0.5039, 0.5916], ["Si", 0.1668, 0.8321, 0.5867], ["Si", 0.9985, 0.9966, 0.5892], ["Si", 0.1665, 0.3331, 0.5902], ["Si", 0.3341, 0.6664, 0.5899], ["Si", 0.3329, 0.1619, 0.588], ["Si", 0.4999, 0.5006, 0.5887], ["Si", 0.6701, 0.8328, 0.5889], ["Si", 0.5012, 0.998, 0.588], ["Si", 0.6664, 0.3293, 0.5904], ["Si", 0.833, 0.6663, 0.5888], ["Si", 0.8351, 0.1651, 0.5897], ["C", 0.1673, 0.6659, 0.5756], ["C", 0.335, 0.9989, 0.574], ["C", 0.1665, 0.1642, 0.5768], ["C", 0.3337, 0.4993, 0.5756], ["C", 0.5027, 0.8328, 0.5762], ["C", 0.5007, 0.3316, 0.5767], ["C", 0.6666, 0.6648, 0.5751], ["C", 0.8351, 0.0001, 0.5752], ["C", 0.6676, 0.1659, 0.5761], ["C", 0.8343, 0.4981, 0.578], ["C", 0.9998, 0.8316, 0.5749], ["C", 0.0004, 0.335, 0.5767], ["Si", 0.1663, 0.6656, 0.5351], ["Si", 0.3337, 0.9999, 0.5341], ["Si", 0.1662, 0.166, 0.5354], ["Si", 0.3332, 0.5001, 0.5353], ["Si", 0.5007, 0.833, 0.5352], ["Si", 0.5002, 0.333, 0.5352], ["Si", 0.6663, 0.6664, 0.5348], ["Si", 0.8337, 0.0002, 0.535], ["Si", 0.667, 0.1667, 0.5352], ["Si", 0.8337, 0.4993, 0.5358], ["Si", 0.9996, 0.833, 0.5347], ["Si", 0.0002, 0.3342, 0.5357], ["C", 0.1667, 0.5, 0.5216], ["C", 0.3333, 0.8333, 0.5216], ["C", 0.1667, 1.0, 0.5216], ["C", 0.3333, 0.3333, 0.5216], ["C", 0.5, 0.6667, 0.5216], ["C", 0.5, 0.1667, 0.5216], ["C", 0.6667, 0.5, 0.5216], ["C", 0.8333, 0.8333, 0.5216], ["C", 0.6667, 1.0, 0.5216], ["C", 0.8333, 0.3333, 0.5216], ["C", 0.0, 0.6667, 0.5216], ["C", 0.0, 0.1667, 0.5216], ["Si", 0.1667, 0.5, 0.4808], ["Si", 0.3333, 0.8333, 0.4808], ["Si", 0.1667, 1.0, 0.4808], ["Si", 0.3333, 0.3333, 0.4808], ["Si", 0.5, 0.6667, 0.4808], ["Si", 0.5, 0.1667, 0.4808], ["Si", 0.6667, 0.5, 0.4808], ["Si", 0.8333, 0.8333, 0.4808], ["Si", 0.6667, 1.0, 0.4808], ["Si", 0.8333, 0.3333, 0.4808], ["Si", 0.0, 0.6667, 0.4808], ["Si", 0.0, 0.1667, 0.4808], ["C", 0.1667, 0.6667, 0.4673], ["C", 0.3333, 0.0, 0.4673], ["C", 0.1667, 0.1667, 0.4673], ["C", 0.3333, 0.5, 0.4673], ["C", 0.5, 0.8333, 0.4673], ["C", 0.5, 0.3333, 0.4673], ["C", 0.6667, 0.6667, 0.4673], ["C", 0.8333, 0.0, 0.4673], ["C", 0.6667, 0.1667, 0.4673], ["C", 0.8333, 0.5, 0.4673], ["C", 0.0, 0.8333, 0.4673], ["C", 0.0, 0.3333, 0.4673], ["Si", 0.1667, 0.6667, 0.4267], ["Si", 0.3333, 0.0, 0.4267], ["Si", 0.1667, 0.1667, 0.4267], ["Si", 0.3333, 0.5, 0.4267], ["Si", 0.5, 0.8333, 0.4267], ["Si", 0.5, 0.3333, 0.4267], ["Si", 0.6667, 0.6667, 0.4267], ["Si", 0.8333, 0.0, 0.4267], ["Si", 0.6667, 0.1667, 0.4267], ["Si", 0.8333, 0.5, 0.4267], ["Si", 0.0, 0.8333, 0.4267], ["Si", 0.0, 0.3333, 0.4267], ["C", 1.0, 0.5, 0.4133], ["C", 0.1667, 0.8333, 0.4133], ["C", 0.0, 0.0, 0.4133], ["C", 0.1667, 0.3333, 0.4133], ["C", 0.3333, 0.6667, 0.4133], ["C", 0.3333, 0.1667, 0.4133], ["C", 0.5, 0.5, 0.4133], ["C", 0.6667, 0.8333, 0.4133], ["C", 0.5, 1.0, 0.4133], ["C", 0.6667, 0.3333, 0.4133], ["C", 0.8333, 0.6667, 0.4133], ["C", 0.8333, 0.1667, 0.4133], ["Si", 1.0, 0.5, 0.3726], ["Si", 0.1667, 0.8333, 0.3726], ["Si", 0.0, 0.0, 0.3726], ["Si", 0.1667, 0.3333, 0.3726], ["Si", 0.3333, 0.6667, 0.3726], ["Si", 0.3333, 0.1667, 0.3726], ["Si", 0.5, 0.5, 0.3726], ["Si", 0.6667, 0.8333, 0.3726], ["Si", 0.5, 1.0, 0.3726], ["Si", 0.6667, 0.3333, 0.3726], ["Si", 0.8333, 0.6667, 0.3726], ["Si", 0.8333, 0.1667, 0.3726], ["C", 0.1667, 0.6667, 0.359], ["C", 0.3333, 0.0, 0.359], ["C", 0.1667, 0.1667, 0.359], ["C", 0.3333, 0.5, 0.359], ["C", 0.5, 0.8333, 0.359], ["C", 0.5, 0.3333, 0.359], ["C", 0.6667, 0.6667, 0.359], ["C", 0.8333, 0.0, 0.359], ["C", 0.6667, 0.1667, 0.359], ["C", 0.8333, 0.5, 0.359], ["C", 0.0, 0.8333, 0.359], ["C", 0.0, 0.3333, 0.359], ["H", 0.1667, 0.6667, 0.336], ["H", 0.3333, 0.0, 0.336], ["H", 0.1667, 0.1667, 0.336], ["H", 0.3333, 0.5, 0.336], ["H", 0.5, 0.8333, 0.336], ["H", 0.5, 0.3333, 0.336], ["H", 0.6667, 0.6667, 0.336], ["H", 0.8333, 0.0, 0.336], ["H", 0.6667, 0.1667, 0.336], ["H", 0.8333, 0.5, 0.336], ["H", 0.0, 0.8333, 0.336], ["H", 0.0, 0.3333, 0.336], ["Si", 0.9995, 0.5028, 0.0007], ["Si", 0.1629, 0.8324, 0.9998], ["Si", 0.0002, 0.0004, 0.0003], ["Si", 0.1641, 0.3343, 0.9993], ["Si", 0.3333, 0.6686, 0.9993], ["Si", 0.3335, 0.1692, 0.0001], ["Si", 0.4981, 0.5011, 0.9982], ["Si", 0.6644, 0.8347, 0.0019], ["Si", 0.4987, 0.0012, 0.9995], ["Si", 0.6671, 0.3351, 0.9992], ["Si", 0.8289, 0.6671, 0.9997], ["Si", 0.8299, 0.1669, 0.0001], ["C", 0.1673, 0.6684, 0.0134], ["C", 0.3313, 0.0005, 0.0128], ["C", 0.1663, 0.1684, 0.0131], ["C", 0.3313, 0.5007, 0.0125], ["C", 0.4976, 0.8348, 0.0137], ["C", 0.4999, 0.3357, 0.0128], ["C", 0.6631, 0.6666, 0.0135], ["C", 0.8336, 0.0015, 0.0135], ["C", 0.6647, 0.1668, 0.0133], ["C", 0.8325, 0.5016, 0.0134], ["C", 0.9982, 0.8338, 0.0134], ["C", 0.9979, 0.334, 0.0131], ["Si", 0.1671, 0.667, 0.054], ["Si", 0.3329, 1.0, 0.0537], ["Si", 0.1668, 0.167, 0.0539], ["Si", 0.333, 0.5001, 0.0535], ["Si", 0.4991, 0.8335, 0.0541], ["Si", 0.5002, 0.3341, 0.0536], ["Si", 0.6657, 0.6659, 0.0539], ["Si", 0.8335, 0.0003, 0.0542], ["Si", 0.6661, 0.1665, 0.0539], ["Si", 0.8329, 0.5001, 0.0539], ["Si", 0.9997, 0.8333, 0.0539], ["Si", 0.9996, 0.3334, 0.0539], ["C", 0.1667, 0.5, 0.0675], ["C", 0.3333, 0.8333, 0.0675], ["C", 0.1667, 1.0, 0.0675], ["C", 0.3333, 0.3333, 0.0675], ["C", 0.5, 0.6667, 0.0675], ["C", 0.5, 0.1667, 0.0675], ["C", 0.6667, 0.5, 0.0675], ["C", 0.8333, 0.8333, 0.0675], ["C", 0.6667, 1.0, 0.0675], ["C", 0.8333, 0.3333, 0.0675], ["C", 0.0, 0.6667, 0.0675], ["C", 0.0, 0.1667, 0.0675], ["Si", 0.1667, 0.5, 0.1083], ["Si", 0.3333, 0.8333, 0.1083], ["Si", 0.1667, 1.0, 0.1083], ["Si", 0.3333, 0.3333, 0.1083], ["Si", 0.5, 0.6667, 0.1083], ["Si", 0.5, 0.1667, 0.1083], ["Si", 0.6667, 0.5, 0.1083], ["Si", 0.8333, 0.8333, 0.1083], ["Si", 0.6667, 1.0, 0.1083], ["Si", 0.8333, 0.3333, 0.1083], ["Si", 0.0, 0.6667, 0.1083], ["Si", 0.0, 0.1667, 0.1083], ["C", 0.1667, 0.6667, 0.1218], ["C", 0.3333, 0.0, 0.1218], ["C", 0.1667, 0.1667, 0.1218], ["C", 0.3333, 0.5, 0.1218], ["C", 0.5, 0.8333, 0.1218], ["C", 0.5, 0.3333, 0.1218], ["C", 0.6667, 0.6667, 0.1218], ["C", 0.8333, 0.0, 0.1218], ["C", 0.6667, 0.1667, 0.1218], ["C", 0.8333, 0.5, 0.1218], ["C", 0.0, 0.8333, 0.1218], ["C", 0.0, 0.3333, 0.1218], ["Si", 0.1667, 0.6667, 0.1624], ["Si", 0.3333, 0.0, 0.1624], ["Si", 0.1667, 0.1667, 0.1624], ["Si", 0.3333, 0.5, 0.1624], ["Si", 0.5, 0.8333, 0.1624], ["Si", 0.5, 0.3333, 0.1624], ["Si", 0.6667, 0.6667, 0.1624], ["Si", 0.8333, 0.0, 0.1624], ["Si", 0.6667, 0.1667, 0.1624], ["Si", 0.8333, 0.5, 0.1624], ["Si", 0.0, 0.8333, 0.1624], ["Si", 0.0, 0.3333, 0.1624], ["C", 1.0, 0.5, 0.1758], ["C", 0.1667, 0.8333, 0.1758], ["C", 0.0, 0.0, 0.1758], ["C", 0.1667, 0.3333, 0.1758], ["C", 0.3333, 0.6667, 0.1758], ["C", 0.3333, 0.1667, 0.1758], ["C", 0.5, 0.5, 0.1758], ["C", 0.6667, 0.8333, 0.1758], ["C", 0.5, 1.0, 0.1758], ["C", 0.6667, 0.3333, 0.1758], ["C", 0.8333, 0.6667, 0.1758], ["C", 0.8333, 0.1667, 0.1758], ["Si", 1.0, 0.5, 0.2165], ["Si", 0.1667, 0.8333, 0.2165], ["Si", 0.0, 0.0, 0.2165], ["Si", 0.1667, 0.3333, 0.2165], ["Si", 0.3333, 0.6667, 0.2165], ["Si", 0.3333, 0.1667, 0.2165], ["Si", 0.5, 0.5, 0.2165], ["Si", 0.6667, 0.8333, 0.2165], ["Si", 0.5, 1.0, 0.2165], ["Si", 0.6667, 0.3333, 0.2165], ["Si", 0.8333, 0.6667, 0.2165], ["Si", 0.8333, 0.1667, 0.2165], ["C", 0.1667, 0.6667, 0.2301], ["C", 0.3333, 0.0, 0.2301], ["C", 0.1667, 0.1667, 0.2301], ["C", 0.3333, 0.5, 0.2301], ["C", 0.5, 0.8333, 0.2301], ["C", 0.5, 0.3333, 0.2301], ["C", 0.6667, 0.6667, 0.2301], ["C", 0.8333, 0.0, 0.2301], ["C", 0.6667, 0.1667, 0.2301], ["C", 0.8333, 0.5, 0.2301], ["C", 0.0, 0.8333, 0.2301], ["C", 0.0, 0.3333, 0.2301], ["H", 0.1667, 0.6667, 0.2531], ["H", 0.3333, 0.0, 0.2531], ["H", 0.1667, 0.1667, 0.2531], ["H", 0.3333, 0.5, 0.2531], ["H", 0.5, 0.8333, 0.2531], ["H", 0.5, 0.3333, 0.2531], ["H", 0.6667, 0.6667, 0.2531], ["H", 0.8333, 0.0, 0.2531], ["H", 0.6667, 0.1667, 0.2531], ["H", 0.8333, 0.5, 0.2531], ["H", 0.0, 0.8333, 0.2531], ["H", 0.0, 0.3333, 0.2531], ["In", 0.2909, 0.862, 0.7623], ["Si", 0.3684, 0.3778, 0.829], ["O", 0.7761, 0.4618, 0.8608], ["O", 0.0875, 0.2752, 0.7107], ["O", 0.4989, 0.4977, 0.6244], ["O", 0.0036, 0.0064, 0.9644], ["O", 0.4922, 0.5018, 0.963], ["O", 0.7799, 0.6161, 0.7954], ["O", 0.1519, 0.3266, 0.9638], ["O", 0.6022, 0.7302, 0.7293], ["O", 0.3343, 0.1732, 0.9644], ["In", 0.5182, 0.6735, 0.9396], ["O", 0.8205, 0.7896, 0.8632], ["Si", 0.5506, 0.3534, 0.7229], ["O", 0.1286, 0.9614, 0.7044], ["O", 0.6608, 0.8425, 0.9666], ["Si", 0.9592, 0.9361, 0.8466], ["O", 0.8298, 0.1532, 0.6242], ["O", 0.2576, 0.8057, 0.7161], ["O", 0.1637, 0.4438, 0.9057], ["O", 0.9722, 0.1649, 0.9161], ["O", 0.238, 0.1959, 0.8964], ["In", 0.6684, 0.7043, 0.8251], ["O", 0.841, 0.4309, 0.7673], ["O", 0.2765, 0.6558, 0.8642], ["Si", 0.4358, 0.8025, 0.873], ["O", 0.1414, 0.6812, 0.9093], ["In", 0.7257, 0.2025, 0.7884], ["Si", 0.6383, 0.1032, 0.7225], ["O", 0.5508, 0.7987, 0.8502], ["Si", 0.0186, 0.5182, 0.7615], ["Si", 0.3307, 0.9822, 0.6353], ["In", 0.1891, 0.5544, 0.82], ["O", 0.8333, 0.6851, 0.624], ["O", 0.478, 0.6608, 0.6751], ["Si", 0.8985, 0.4552, 0.8422], ["O", 0.8914, 0.8777, 0.814], ["O", 0.3597, 0.3644, 0.7926], ["In", 0.4227, 0.7528, 0.7067], ["Si", 0.1449, 0.5646, 0.8882], ["O", 0.3839, 0.3, 0.7319], ["O", 0.4934, 0.0017, 0.9638], ["O", 0.9636, 0.0816, 0.8547], ["O", 0.822, 0.6694, 0.9652], ["O", 0.4756, 0.0433, 0.7866], ["O", 0.3217, 0.9669, 0.6697], ["In", 0.0174, 0.7823, 0.8023], ["O", 0.3003, 0.5427, 0.7276], ["O", 0.9796, 0.9717, 0.6245], ["O", 0.3309, 0.6674, 0.6242], ["O", 0.5835, 0.2806, 0.8991], ["Si", 0.8032, 0.7445, 0.8979], ["O", 0.1653, 0.3327, 0.6245], ["In", 0.1728, 0.1703, 0.9389], ["O", 0.1851, 0.8523, 0.6218], ["Si", 0.1843, 0.8583, 0.6912], ["Si", 0.7169, 0.4707, 0.7775], ["O", 0.4814, 0.9969, 0.6238], ["O", 0.6081, 0.4409, 0.6923], ["O", 0.3482, 0.2165, 0.837], ["Si", 0.0267, 0.5477, 0.6623], ["O", 0.8312, 0.8195, 0.6717], ["O", 0.8661, 0.4486, 0.9141], ["O", 0.0197, 0.5231, 0.6274], ["In", 0.7637, 0.2297, 0.6556], ["O", 0.1542, 0.8213, 0.9644], ["O", 0.0107, 0.6046, 0.8246], ["O", 0.6669, 0.0901, 0.6892], ["O", 0.7071, 0.8068, 0.9129], ["O", 0.3443, 0.6793, 0.9633], ["O", 0.3182, 0.7488, 0.7978], ["O", 0.0285, 0.4812, 0.7281], ["O", 0.0072, 0.51, 0.9653], ["O", 0.602, 0.3195, 0.7919], ["O", 0.1544, 0.5155, 0.6786], ["O", 0.6931, 0.8305, 0.6239], ["In", 0.8269, 0.9868, 0.9406], ["O", 0.5163, 0.9354, 0.7345], ["In", 0.981, 0.3442, 0.939], ["O", 0.6379, 0.4839, 0.7473], ["O", 0.8292, 0.1628, 0.9644], ["In", 0.9683, 0.6585, 0.9389], ["In", 0.666, 0.8905, 0.7618], ["O", 0.0213, 0.4574, 0.8645], ["In", 0.3696, 0.1625, 0.7942], ["O", 0.7625, 0.1353, 0.7464], ["In", 0.4352, 0.5205, 0.7593], ["In", 0.101, 0.2596, 0.8773], ["In", 0.3206, 0.8359, 0.9377], ["In", 0.2057, 0.1789, 0.7022], ["O", 0.8433, 0.3133, 0.8234], ["O", 0.875, 0.4253, 0.675], ["O", 0.1078, 0.9273, 0.8475], ["Si", 0.7294, 0.4317, 0.8949], ["O", 0.6706, 0.3323, 0.9646], ["O", 0.329, 0.3214, 0.671], ["O", 0.19, 0.9688, 0.7808], ["O", 0.7014, 0.0002, 0.7998], ["O", 0.6567, 0.3162, 0.627], ["Si", 0.1386, 0.4428, 0.7121], ["In", 0.2979, 0.0589, 0.8745], ["In", 0.3172, 0.4997, 0.6485], ["O", 0.3471, 0.0135, 0.9144], ["O", 0.1007, 0.4579, 0.7809], ["In", 0.6584, 0.6633, 0.6919], ["O", 0.4506, 0.7873, 0.9072], ["O", 0.5168, 0.5086, 0.84], ["Si", 0.8352, 0.8298, 0.6374], ["O", 0.2273, 0.391, 0.8391], ["O", 0.4201, 0.94, 0.8599], ["O", 0.3417, 0.1387, 0.6247], ["O", 0.0664, 0.6882, 0.7651], ["O", 0.5544, 0.6978, 0.7864], ["In", 0.4963, 0.9116, 0.8187], ["O", 0.0725, 0.7112, 0.6735], ["In", 0.5017, 0.3397, 0.6495], ["O", 0.5789, 0.2185, 0.726], ["O", 0.7059, 0.57, 0.902], ["O", 0.9617, 0.8135, 0.9109], ["In", 0.5101, 0.185, 0.939]]}, "definitions": "The barrier for holes is the channel's valence edge less the insulator's, and that for electrons is the insulator's conduction edge less the channel's. By our own rule, the glass's valence edge passes over one filled level for every 20 anions, which in oxides usually puts it 0.2 to 0.7 eV under the highest, and with nitrogen can put it further. Its conduction edge passes over up to as many empty levels that are spread over fewer than ten atoms.", "run_times": ["r²SCAN and HSE06 on the channel's crystal (8 atoms): 8 s on 16 vCPUs (Intel Xeon).", "melt, quench and vibrations of the glass with PET-MAD, 6 runs (116 atoms): 1,939 to 2,180 s each on 4 vCPUs (AMD EPYC).", "r²SCAN relaxation of the glass in the DFT code, 6 runs (116 atoms): 152 to 757 s each on 16 vCPUs (AMD EPYC, Intel Xeon).", "levels of the glass in the DFT code, once with HSE06 and twice with dielectric-dependent PBE0, 6 runs (116 atoms): 244 to 493 s each on 16 vCPUs (AMD EPYC, Intel Xeon).", "melt and quench of the insulator on the channel with PET-MAD, 10 runs (288 atoms): 584 to 1,911 s each on 16 vCPUs (AMD EPYC, Intel Xeon).", "r²SCAN relaxation of the stack in the DFT code, 10 runs (384 atoms): 197 to 562 s each on 16 vCPUs (AMD EPYC, Intel Xeon)."]}